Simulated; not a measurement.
{"formula": "La3Pt8Ge3", "space_group": "C2/m", "property": "plasma frequency and Fermi velocity", "method": {"name": "r²SCAN", "program": "The DFT code and BoltzTraP2 26.3.1", "known_error": "In our tests on 28 metals, its plasma frequencies missed the measured ones by 13% in the median and were mostly too high, most of all in the magnets Fe and FeSn, at 1.7 and 2.6 times the measured."}, "notes": ["BoltzTraP2 interpolated the bands from 1566 irreducible k-points. The sums over the Fermi surface are at 300 K, without spin–orbit coupling. The plasma frequency is Drude's, unscreened. All electrons are taken to have one mean free path λ, which isn't calculated. Correlations that make electrons heavier are left out."], "structure": {"cell": {"a": 16.408, "b": 4.367, "c": 8.976, "beta": 121.82}, "sites": [["La", "2a", 0, 0, 0], ["La", "4i", 0.2928, 0, 0.3336], ["Pt", "4i", 0.1082, 0, 0.3842], ["Pt", "4i", 0.1376, 0, 0.8425], ["Pt", "4i", 0.3562, 0, 0.7555], ["Pt", "4i", 0.4909, 0, 0.3107], ["Ge", "2c", 0, 0, 0.5], ["Ge", "4i", 0.3265, 0, 0.9963]], "relaxed_in": "r²SCAN", "starting_structure": "a calculated one from the Alexandria database"}, "values": {"plasma_frequency_eV": 3.13, "rms_fermi_velocity_1e5_m_per_s": 4.24, "resistivity_times_mean_free_path_1e-16_ohm_m2": 23.0, "lowest_plasma_frequency_eV": 2.56, "highest_plasma_frequency_eV": 3.75, "resistivity_times_mean_free_path_along_best_axis_1e-16_ohm_m2": 16.9, "resistivity_times_mean_free_path_along_worst_axis_1e-16_ohm_m2": 33.1}, "ground_state": {"method": "r²SCAN", "program": "dft", "energy_above_hull_meV_per_atom": 44, "magnetic_order": "none"}, "notes_on_the_results": {"notes": ["The plasma frequency is 3.75 eV along b, 2.95 at 13° from c and 2.56 at 13° from the normal to the bc plane, with a root mean square of 3.13. On their own k-mesh, these sums have 0.41 states per eV and atom at the Fermi level.", "The resistivity times λ is 16.9 × 10⁻¹⁶ Ω m² along b, 24.4 at 14° from c and 33.1 at 14° from the normal to the bc plane, with a harmonic mean of 23.0."]}, "run_times": {"this_property": ["r²SCAN single point with band energies, 8 runs (14 atoms, 189 k-points): from 18 s (bands at 85 k-points) to 55 s (bands at 614 k-points) on 16 vCPUs, summing to 4.9 min.", "BoltzTraP2, band interpolation and Boltzmann transport, 4 runs (14 atoms, 7 bands): from 3 s (85 irreducible k-points) to 17 s (1,566 irreducible k-points) on 4 vCPUs (Intel Xeon), summing to 32 s.", "Together these used 81 vCPU-minutes."]}}